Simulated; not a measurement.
{"formula": "ScCoNiZn", "space_group": "F-43m", "property": "relaxed structure and formation energy", "method": {"name": "r²SCAN", "program": "dft", "known_error": "On magnetic metals in our tests, it missed measured formation enthalpies by 0.08 eV per atom and volumes by 2% on average. Its competing phases and elements may have used any of our builds. Put on one zero, their energies agreed within 0.13 meV per atom in nine of ten, but about one magnetic run in fifty ended in another state."}, "notes": ["A learned potential took the relaxation's first steps, and DFT finished it. No distortion of lower symmetry was looked for, except any that an order of spins or orbitals brings, so the crystal may be unstable against one.", "The hull is built from a list of measured and predicted phases of these elements, in the same method. Most of those were relaxed by a learned potential and then loosely by DFT, which in a few left the potential's cell as it was.", "In our tests the cohesive energies of 22 transition metals missed by 0.4 eV per atom on average, and a compound carries its elements' errors in proportion.", "The states at the Fermi level are averaged over about 0.1 eV.", "Our list of phases has no other structure of this formula, so none was compared.", "r²SCAN puts the magnetic metals Cr, Fe and Co too low in energy beside many of their compounds, so one that has been made can seem unstable, most of all where that element is among its competing phases. In our tests, the formation energies of CoSb, Co₂P, Zr₂Co, HfCo₂, FeGe, FeSi and Cr₃Si lay about 0.1 to 0.2 eV per atom above measured ones, but those of Pt's alloys with Cr or Fe (CrPt₃, FePt, FePt₃ and Fe₃Pt) lay about as far below.", "r²SCAN can give a metal moments that are too large, or that the real one lacks, and can choose the wrong order."], "caution": "Some of these results are doubtful; see the notes after them.", "values": {"formation_energy_eV_per_atom": -0.278, "energy_above_hull_meV_per_atom": 82, "cohesive_energy_eV_per_atom": 4.0, "band_gap_eV": 0.0, "states_at_fermi_level_per_eV_per_atom": 0.32, "unenhanced_sommerfeld_coefficient_mJ_per_K2_per_mol_of_atoms": 0.77, "density_g_per_cm3": 7.06, "volume_Å3_per_atom": 13.4, "magnetic_order": "antiferromagnetic", "kind_of_order_is_decided_in_this_method": true, "net_moment_μB_per_formula_unit": 0.0, "dimensions_of_bonding": 3, "is_polar": false, "nearest_neighbours_Å": {"Co–Zn": 2.59, "Ni–Zn": 2.59, "Sc–Co": 2.59}, "neighbours": {"Sc": "4 Co at 2.59 Å, 4 Ni at 2.59 Å and 6 Zn at 2.99 Å", "Co": "4 Sc at 2.59 Å, 4 Zn at 2.59 Å and 6 Ni at 2.99 Å", "Ni": "4 Zn at 2.59 Å, 4 Sc at 2.59 Å and 6 Co at 2.99 Å", "Zn": "4 Co at 2.59 Å, 4 Ni at 2.59 Å and 6 Sc at 2.99 Å"}, "lowest_mixture_of_other_formulas": [{"formula": "ScNiZn", "space_group": "Cmcm", "share_of_atoms": 0.75, "formation_energy_eV_per_atom": -0.48, "structure_is_by_analogy": true}, {"formula": "Co", "share_of_atoms": 0.25}], "energy_above_that_mixture_meV_per_atom": 82}, "structure": {"cell": {"a": 5.986}, "sites": [["Sc", "4a", 0, 0, 0], ["Co", "4c", 0.25, 0.25, 0.25], ["Ni", "4d", 0.75, 0.75, 0.75], ["Zn", "4b", 0.5, 0.5, 0.5]], "relaxed_in": "r²SCAN", "before_relaxation": {"source": "a calculated one from the Open Quantum Materials Database", "space_group": "F-43m", "cell": {"a": 5.98}, "sites": [["Sc", "4a", 0, 0, 0], ["Co", "4c", 0.25, 0.25, 0.25], ["Ni", "4d", 0.75, 0.75, 0.75], ["Zn", "4b", 0.5, 0.5, 0.5]]}}, "notes_on_the_results": {"notes": ["The formation energy is relative to hcp Sc (ferromagnetic in r²SCAN, unlike the real metal; the moments lower that metal by about 40 meV per Sc atom), ferromagnetic fcc Co (lower in r²SCAN than its usual form), ferromagnetic fcc Ni and hcp Zn.", "In its magnetic order, a distortion strains the crystal by up to 1.8%, which is averaged out in the structure that is given."]}, "run_times": {"relaxation_and_ground_state": ["The learned potential PET-OMat, first guess at the structure, which DFT may not use (4 atoms): 6 s on 4 vCPUs (AMD EPYC).", "r²SCAN single point, 7 runs: from 5 s (4 atoms, 9×9×9 k-mesh, light settings) to 19 s (8 atoms, 512 k-points, spin-polarised, light settings) on 4 vCPUs (AMD EPYC), summing to 81 s.", "r²SCAN single point, 3 runs (spin-polarised): from 15 s (16 atoms, 256 k-points, light settings) to 57 s (16 atoms, 1,024 k-points) on 16 vCPUs (AMD EPYC), summing to 99 s.", "r²SCAN relaxation (4 atoms, 9×9×9 k-mesh, spin-polarised, 4 steps): 12 s on 4 vCPUs (AMD EPYC).", "r²SCAN relaxation, 3 runs (spin-polarised): from 13 s (8 atoms, 392 k-points, 5 steps) to 31 s (16 atoms, 200 k-points, 5 steps) on 16 vCPUs, summing to 59 s.", "r²SCAN single point with band energies (8 atoms, 2,048 k-points, bands at 207 k-points, spin-polarised): 42 s on 16 vCPUs (Intel Xeon).", "Together these used 60 vCPU-minutes."]}}